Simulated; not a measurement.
{"formula": "Na2CeCrF8", "space_group": "P-1", "property": "magnetic ordering temperature, exchange couplings and magnons", "method": {"name": "r²SCAN+U (U = 1 eV on Ce and 1 eV on Cr) fit to collinear orders' energies, with a classical Monte Carlo", "program": "The DFT code and UppASD 6.0.2", "known_error": "On oxides and fluorides with a U it was mostly too low, and came within a quarter of the measured ordering temperature for 7 of 9 in our first test but only 1 of 11 in a second, where it gave 0.1 to 2 times the measured one, and it was far too high for a ferromagnetic iodide."}, "notes": ["These values belong to the calculated collinear order, which may well not be the real one, and another order would have others.", "The couplings are from the energies of collinear orders, with the relaxed crystal held. 14 runs were made, in cells of up to 24 atoms. The k-meshes have 30 to 60 points.", "The Curie–Weiss temperature is much rougher than an ordering temperature, and can have the wrong sign where couplings compete.", "With a U the couplings and magnons may still be too strong. Classical spins order too low, which can hide that in the temperature.", "The remaining notes are on the crystal's structure and ground state.", "In our tests on five chlorides and bromides, the gap in r²SCAN with a U was up to 1.5 eV too narrow. We have tested no fluoride, whose gap may be several eV too narrow.", "r²SCAN+U can choose the wrong magnetic order, or give one to a crystal that really has none."], "caution": "Some of these results are doubtful; see the notes after them.", "structure": {"cell": {"a": 4.501, "b": 6.142, "c": 6.911, "alpha": 75.64, "beta": 64.14, "gamma": 76.68}, "sites": [["Na", "2i", 0.3793, 0.4476, 0.2995], ["Ce", "1a", 0, 0, 0], ["Cr", "1b", 0, 0, 0.5], ["F", "2i", 0.2267, 0.126, 0.6131], ["F", "2i", 0.3327, 0.0369, 0.2017], ["F", "2i", 0.1855, 0.692, 0.5629], ["F", "2i", 0.2101, 0.6383, 0.0229]], "relaxed_in": "r²SCAN+U (U = 1 eV on Ce and 1 eV on Cr)", "starting_structure": "a calculated one from the Alexandria database"}, "values": {"curie_temperature_K": null}, "ground_state": {"method": "r²SCAN+U", "program": "dft", "energy_above_hull_meV_per_atom": 110, "magnetic_order": "ferromagnetic", "kind_of_order_is_decided_in_this_method": false}, "notes_on_the_results": {"notes": ["Because of the f moments of Ce, none of the figures below is given as a value.", "They are fitted to E = −Σ J e·e over pairs of unit vectors, so a positive J favours parallel spins. There are 7 couplings, out to 6.3 Å, which take in those of longer bonds. Of the couplings, 3 are too small to tell from none, and taken as none. The fit misses the energies by 0.00 meV per spin, where those energies span 0.61 meV per spin. The spins are Ce 1.0 and Cr 3.0 μB, by the orders' net moments. Spin–orbit coupling is left out, and the functional describes the f moments of Ce badly, so what follows may be far from the truth.", "The chief couplings in meV, each with the first atom's number of such neighbours: Ce–Cr +0.21 (2 at 3.46 Å), +0.07 (2 at 4.32 Å), +0.01 (2 at 6.26 Å); Cr–Cr −0.19 (2 at 4.50 Å).", "All of one atom's couplings add up to: Ce +0.56, Cr +0.18 meV.", "Cooled in UppASD, the model ends in a spiral or canted state, 0.05 meV per spin below this order. That gain is 22.1% of the cooled state's energy. In that state the Ce–Cr pairs at 4.32 Å that are parallel in this order have a mean cosine of −0.82, and the Cr–Cr pairs at 4.50 Å that are parallel in this order have a mean cosine of −0.91.", "In a classical Monte Carlo (UppASD) the cooled state orders at 0.70 K, against 2.1 K in mean field. That state isn't the collinear order that was calculated. The Curie–Weiss temperature is −0.01 K for these classical spins.", "With the same couplings, quantum spins that all had one S would have mean-field and Curie–Weiss temperatures (S + 1)/S times as large as these classical ones. But the model's moments differ in size, and if the real spins do too, no such factor holds.", "The remaining notes are on the crystal's structure and ground state.", "The crystal's relaxation moved far from the starting structure.", "The magnetic order is undecided, since the lowest states are too close to rank with confidence.", "The gap depends on the order: in r²SCAN+U and on the same k-points, another state, with opposed spins and no net moment, has a gap that is 0.06 eV wider."]}, "run_times": {"this_property": ["r²SCAN+U single point, 12 runs (24 atoms, spin-polarised): from 20 s (30 k-points) to 2.7 min (36 k-points) on 16 vCPUs, summing to 13 min.", "r²SCAN+U single point, 2 runs (12 atoms, 60 k-points, spin-polarised): 78 s to 1.9 min each on 4 vCPUs (Intel Xeon).", "UppASD, classical Heisenberg Monte Carlo temperature scan with the model's ground state (2 spins and 7 couplings per cell, supercells of some thousands of spins): 27 s on 16 vCPUs (AMD EPYC).", "Together these used 3.7 vCPU-hours."]}}